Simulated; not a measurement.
{"formula": "RbFeNpN3", "space_group": "P-1", "property": "refractive index and optical absorption", "method": {"name": "r²SCAN by independent particles, moved to HSE06's gap, without excitons, local fields, phonons or spin–orbit coupling", "program": "dft", "known_error": "We have no test on magnets, and in our tests on 54 other crystals with direct gaps over 1.2 eV, it missed the refractive index measured below the gap by 3% on average."}, "notes": ["Spin–orbit coupling, which is left out, splits a partly filled f shell, and may change the gap and this spectrum markedly.", "HSE06 can open a false gap in a magnetic chalcogenide, pnictide or intermetallic compound of V, Cr, Fe, Co or Ni that is really a metal, or make a real gap far too wide: in one of our tests three times the measured one.", "The onsets share the error of HSE06's gap. We have no test on such magnets, and in our tests on four magnetic dioxides of actinides HSE06 missed the measured gap by 0.3 eV on average.", "The remaining notes are on the crystal's structure and ground state.", "A partly filled 5f shell has several states in r²SCAN, and a calculation can end in one that is up to 0.1 eV per atom above the lowest, with another gap and another ranking of the magnetic orders. An order of the 5f electrons can distort a crystal far more here than it really does: in our tests it strained a cubic one by 3.5%.", "The ground state's moments on neptunium are the spins alone, without the orbital moments that spin–orbit coupling brings. The real moments on neptunium, and their order, may be quite different, or they may vanish.", "r²SCAN puts the filled 5f levels of neptunium too high and the empty ones too low, so the real gap may be much wider than r²SCAN's.", "r²SCAN can choose the wrong magnetic order, or give one to a crystal that really has none."], "caution": "Some of these results are doubtful; see the notes after them.", "structure": {"cell": {"a": 3.488, "b": 7.984, "c": 8.316, "alpha": 73.41, "beta": 89.02, "gamma": 86.88}, "sites": [["Rb", "2i", 0.2354, 0.2021, 0.2724], ["Fe", "2i", 0.2284, 0.0845, 0.9041], ["Np", "2i", 0.2709, 0.6599, 0.3438], ["N", "2i", 0.1864, 0.168, 0.6626], ["N", "2i", 0.2703, 0.8455, 0.046], ["N", "2i", 0.2871, 0.515, 0.6362]], "relaxed_in": "r²SCAN", "starting_structure": "a calculated one from the Alexandria database"}, "values": {"refractive_index_at_long_wavelengths": 2.77, "electronic_permittivity": 7.68, "refractive_index_at_589_nm": 3.13, "refractive_index_at_589_nm_by_polarisation": {"at 23° from a": 1.77, "at 35° from b": 2.17, "at 53° from c": 4.74}, "birefringence_at_long_wavelengths": 1.324, "birefringence_at_589_nm": 2.972, "abbe_number": null, "onset_of_direct_absorption_at_1_per_μm_eV": 1.68, "onset_above_band_gap_eV": 0.0, "onset_of_direct_absorption_at_10_per_μm_eV": 1.71, "direct_absorption_at_589_nm_per_μm": 24, "efficiency_of_an_ideal_solar_cell_0.5_μm_thick_by_direct_absorption_percent": 29.2}, "ground_state": {"method": "r²SCAN", "program": "dft", "energy_above_hull_meV_per_atom": 12, "magnetic_order": "antiferromagnetic"}, "notes_on_the_results": {"notes": ["Every transition is moved up by 1.21 eV, which makes the least direct gap 1.68 eV, as in HSE06. That is also its band gap.", "The transition across r²SCAN's least direct gap is weak: its Kane energy 2|p|²/m is 0.26 eV, as a mean over polarisations. No transition at that point up to 3.0 eV higher has a mean Kane energy of 1 eV. But absorption is strong just above that gap, so the transition across the least direct gap doesn't describe the edge.", "Some polarisation reaches 1 per μm at 1.68 eV, and at 2.34 eV all of them do, a spread of 0.66 eV. The first polarisation lies at 11° from a and the last at 36° from b, 88° apart.", "Up to 9 eV, the mean ε₂, smoothed by 0.1 eV, has peaks of 8.6 at 1.8 eV, 5.0 at 2.8 eV, 4.4 at 3.4 eV and 5.5 at 4.8 eV.", "Light of 589 nm lies above the direct gap, so the index there is the real part of a complex one, which we haven't tested and which can change fast with the wavelength. The mean index doesn't rise from 656 nm to 486, where it is 2.67 and 2.65, so it has no Abbe number.", "Sunlight (AM1.5G) offers 23.0 mA/cm² above the band gap of 1.68 eV, of which a film 500 nm thick on a mirror, with no reflection at its front, absorbs 22.9. With only the radiative loss of a perfect absorber with that gap, a film's efficiency would be 29.2%. That is as uncertain as the absorption near the edge.", "The shift exceeds the gap that it corrects, so the strength of the absorption near the edge is uncertain. Where that absorption is strong, the index is uncertain too, even at long wavelengths. In a magnet one shift for all transitions is crude, and those within an ion's own shell, which colour many such crystals, are missing. With Np, spin–orbit coupling could lower the edge by anything from almost nothing to about 1.2 eV, and no value from this spectrum is corrected for that. If p, d or f levels of Np form a band edge, spin–orbit coupling mixes them, which can brighten a weak or forbidden transition, though not one that parity forbids, and can shrink the spread between polarisations. r²SCAN misplaces the f levels of Np, so the transitions from or to them are unreliable.", "The remaining notes are on the crystal's structure and ground state.", "The crystal's relaxation began in space group P2_1/m with 12 atoms in the primitive cell, and didn't keep that symmetry."]}, "run_times": {"this_property": ["HSE06 single point with band energies, 2 runs (24 atoms, 3×3×3 k-mesh, bands at 7 k-points, spin-polarised): 20 to 25 min each on 32 vCPUs (Intel Xeon).", "PBEsol+U single point, 2 runs (24 atoms, 8 k-points, spin-polarised): 46 to 75 s each on 4 vCPUs (Intel Xeon).", "PBEsol+U search for the lowest filling of the orbitals (24 atoms, 8 k-points, spin-polarised, light settings): 78 s on 4 vCPUs (Intel Xeon).", "r²SCAN single point with independent-particle optics, 2 runs (24 atoms, 96 k-points, spin-polarised): 4.0 min (1 k-point for the optics, 97 empty bands) and 3.3 h (155 empty bands, k·p interpolation between the k-points) on 16 vCPUs (Intel Xeon).", "Together these used 77 vCPU-hours."]}}